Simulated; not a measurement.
{"formula": "C9H6CrO3", "space_group": "P2_1/m", "property": "point defect", "of": {"defect": "Cr vacancy"}, "method": {"name": "HSE06 supercell at one k-point, with the atoms held where r²SCAN+rVV10 left them after a search in PBEsol, and corrected for its size", "program": "VASP 6.6.1, with our DFT code for the band gap and the permittivities, and pydefect 0.10.1 for the correction"}, "notes": ["Charges from +2 to −2 were calculated, in a supercell of 114 atoms whose images lie 9.4 Å apart. There, at one mean-value k-point, away from Γ, VASP relaxed eleven defect structures with PBEsol, and then, with r²SCAN+rVV10, the best at each charge that the defect held. A relaxation stops, often at its first step in the second functional, once it is predicted to gain under 4 meV more in the first or 8 meV in the second, and that gain is counted. One that runs out of steps may have up to 50 meV left. The size correction (after Kumagai and Oba) uses a static permittivity of 3.6 to 3.9 by axis.", "Only the nearest neighbours are listed, so longer bonds may be left out.", "In such a compound of Cr, HSE06's gap may be too wide as well as too narrow, and the levels' depths err with it.", "The remaining notes are on the crystal's structure and ground state.", "In a crystal of molecules, the gap in r²SCAN+rVV10 was typically 35 to 45% narrower than by G₀W₀ in our tests."], "caution": "Some of these results are doubtful; see the notes after them.", "structure": {"cell": {"a": 5.878, "b": 10.782, "c": 6.422, "beta": 99.8}, "sites": [["Cr", "2e", 0.1669, 0.25, 0.4828], ["H", "4f", 0.1074, 0.0187, 0.7316], ["H", "4f", 0.2559, 0.6345, 0.3968], ["H", "4f", 0.4698, 0.1351, 0.8642], ["C", "2e", 0.944, 0.25, 0.2491], ["C", "4f", 0.099, 0.6843, 0.3358], ["C", "4f", 0.1053, 0.1192, 0.7369], ["C", "4f", 0.3115, 0.1851, 0.8108], ["C", "4f", 0.3252, 0.1347, 0.3592], ["O", "2e", 0.7957, 0.25, 0.1048], ["O", "4f", 0.4275, 0.0631, 0.2759]], "relaxed_in": "r²SCAN+rVV10", "starting_structure": "a measured one from the Crystallography Open Database"}, "values": {"host_band_gap_eV": 4.17, "stable_charges": [0, -1, -2], "transition_levels": [{"charges": "0/-1", "above_valence_band_eV": 1.33, "below_conduction_band_eV": 2.85}, {"charges": "-1/-2", "above_valence_band_eV": 3.61, "below_conduction_band_eV": 0.56}]}, "ground_state": {"method": "r²SCAN+rVV10", "program": "our DFT code", "energy_above_hull_meV_per_atom": 354, "magnetic_order": "none"}, "notes_on_the_results": {"notes": ["VASP then ran HSE06 on three of the defect's structures and on the perfect cell, with the atoms held. Those are the states that were stable in r²SCAN or might become so, and the hybrid hasn't tested any other charge. The valence-band top is the perfect cell's highest level, moved by r²SCAN's step from its k-point to the true top, and the gap of 4.2 eV is HSE06's by our DFT code.", "As the Fermi level rises through the gap, the defect's charge goes from 0 to −1, then −2. (0/−1) lies 1.33 eV above the valence-band top and 2.85 eV below the conduction-band bottom. (−1/−2) lies 3.61 eV above the valence-band top and 0.56 eV below the conduction-band bottom. No positive state was found to be stable in the gap.", "Counting from the valence-band top, the study from r²SCAN+rVV10's energies, in the same gap, has (0/−1) at 1.56 eV; (−1/−2) at 3.49 eV.", "At a charge of 0, its 3 nearest C (at first 1.82 Å away) move about 0.15 Å inwards, and 3 atoms have between them formed 2 C–C bonds of 1.43 to 1.46 Å. At a charge of −1, with one unpaired electron and 86% of the atoms' spin on three O, one C atom nearby moves 1.1 Å, and then has 1 O at 1.24 Å and 2 C at 1.47 Å, while 2 other C atoms move 0.7 to 0.9 Å, and 3 atoms have between them formed 3 C–C bonds of 1.47 Å. At a charge of −2, one C atom nearby moves 1.3 Å, and then has 1 O at 1.28 Å and 2 C at 1.43 Å, while one other C atom moves 1.2 Å, and 3 atoms have between them formed 3 C–C bonds of 1.43 Å.", "At a charge of −2, HSE06 leaves a force of 1.0 eV/Å, net of any in the perfect cell, on an atom, so that state might gain up to some tenths of an eV by relaxing."], "on_the_method": {"known_error": "This sort of defect wasn't checked systematically, but donors' levels deeper than 0.1 eV were 0.3 eV from measured ones on average, and anion vacancies' 0.5 eV."}}, "run_times": {"this_property": ["Our DFT code, r²SCAN single point, 2 runs (38 atoms): 7 s (36 k-points) and 11 s (108 k-points) on 16 vCPUs (AMD EPYC).", "Our DFT code, r²SCAN single point with band energies, 3 runs (38 atoms): from 8 s (36 k-points, bands at 38 k-points) to 16 s (36 k-points, bands at 87 k-points) on 16 vCPUs, summing to 35 s.", "Our DFT code, HSE06 single point with band energies (38 atoms, 20 k-points, bands at 2 k-points): 2.6 min on 16 vCPUs (Intel Xeon).", "Our DFT code, r²SCAN DFPT Γ-point phonons, permittivity and Born charges with their ground state (38 atoms, 36 k-points, further k-points of its own for the field's response): 2.1 min on 16 vCPUs (Intel Xeon).", "pydefect, finite-size charge corrections, 18 runs: 2 to 4 s each on 4 vCPUs, summing to 46 s.", "Its runs, timed or not, include those on the perfect crystal, and the semilocal search for the defect's structures."]}}